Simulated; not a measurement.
{"formula": "AgIn2Al", "space_group": "R3m", "property": "plasma frequency and Fermi velocity", "method": {"name": "r²SCAN", "program": "The DFT code and BoltzTraP2 26.3.1", "known_error": "In our tests on 28 metals, its plasma frequencies missed the measured ones by 13% in the median and were mostly too high, most of all in the magnets Fe and FeSn, at 1.7 and 2.6 times the measured."}, "notes": ["BoltzTraP2 interpolated the bands from 1909 irreducible k-points. The sums over the Fermi surface are at 300 K, without spin–orbit coupling. The plasma frequency is Drude's, unscreened. All electrons are taken to have one mean free path λ, which isn't calculated. Correlations that make electrons heavier are left out."], "structure": {"cell": {"a": 3.34, "c": 26.399}, "sites": [["Ag", "3a", 0, 0, 0], ["In", "3a", 0, 0, 0.2489], ["In", "3a", 0, 0, 0.488], ["Al", "3a", 0, 0, 0.7371]], "relaxed_in": "r²SCAN", "starting_structure": "a calculated one from the Alexandria database"}, "values": {"plasma_frequency_eV": 7.85, "rms_fermi_velocity_1e5_m_per_s": 12.2, "resistivity_times_mean_free_path_1e-16_ohm_m2": 10.3, "lowest_plasma_frequency_eV": 5.84, "highest_plasma_frequency_eV": 8.69, "resistivity_times_mean_free_path_along_best_axis_1e-16_ohm_m2": 8.6, "resistivity_times_mean_free_path_along_worst_axis_1e-16_ohm_m2": 17.1}, "ground_state": {"method": "r²SCAN", "program": "dft", "energy_above_hull_meV_per_atom": 124, "magnetic_order": "none"}, "notes_on_the_results": {"notes": ["The plasma frequency is 8.69 eV in the ab plane and 5.84 along c, with a root mean square of 7.85. On their own k-mesh, these sums have 0.34 states per eV and atom at the Fermi level.", "The resistivity times λ is 8.60 × 10⁻¹⁶ Ω m² in the ab plane and 17.1 along c, with a harmonic mean of 10.3."]}, "run_times": {"this_property": ["r²SCAN single point with band energies, 5 runs (4 atoms, 675 k-points): from 13 s (bands at 111 k-points) to 27 s (bands at 320 k-points) on 4 vCPUs, summing to 1.8 min.", "r²SCAN single point with band energies, 2 runs (4 atoms, 675 k-points): 10 s (bands at 765 k-points) and 17 s (bands at 1,909 k-points) on 16 vCPUs (AMD EPYC).", "BoltzTraP2, band interpolation and Boltzmann transport, 4 runs (4 atoms, 5 bands): from 10 s (111 irreducible k-points) to 28 s (1,909 irreducible k-points) on 4 vCPUs (Intel Xeon), summing to 62 s.", "Together these used 18 vCPU-minutes."]}}